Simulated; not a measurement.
{"formula": "SrTi(PO4)2", "space_group": "C2/m", "property": "refractive index and optical absorption", "method": {"name": "r²SCAN by independent particles, moved to HSE06's gap, without excitons, local fields, phonons or spin–orbit coupling", "program": "dft", "known_error": "In our tests on 54 crystals with direct gaps over 1.2 eV, it missed the refractive index measured below the gap by 3% on average, while Abbe numbers were about a quarter too high, and absorption near the edge was often only half the measured."}, "notes": ["The onsets share the error of HSE06's gap. In our tests on 35 oxides of early transition metals to which it gave over 4 eV, HSE06's gap was always wider than the measured one, mostly an edge of absorption, by 1.0 eV on average.", "Coordinates of k are in the reciprocal axes of the conventional cell.", "The remaining notes are on the crystal's structure and ground state.", "In a wide-gap oxide of Ti, V, Nb, Ta, Mo or W, the gap in r²SCAN is typically 0 to 15% below the measured edge of absorption, by our tests."], "structure": {"cell": {"a": 8.115, "b": 5.209, "c": 7.36, "beta": 93.5}, "sites": [["Sr", "2a", 0, 0, 0], ["Ti", "2c", 0, 0, 0.5], ["P", "4i", 0.3653, 0, 0.7183], ["O", "4i", 0.228, 0, 0.5654], ["O", "4i", 0.3053, 0, 0.908], ["O", "8j", 0.0269, 0.2581, 0.308]], "relaxed_in": "r²SCAN", "starting_structure": "a calculated one from the Materials Project"}, "values": {"refractive_index_at_long_wavelengths": 1.79, "electronic_permittivity": 3.19, "refractive_index_at_589_nm": 1.82, "refractive_index_at_589_nm_by_polarisation": {"at 23° from c": 1.8, "along b": 1.8, "at 27° from a": 1.87}, "birefringence_at_long_wavelengths": 0.062, "birefringence_at_589_nm": 0.071, "abbe_number": 28, "onset_of_direct_absorption_at_1_per_μm_eV": 4.42, "onset_above_band_gap_eV": 0.07, "onset_of_direct_absorption_at_10_per_μm_eV": 4.86, "direct_absorption_at_589_nm_per_μm": 0, "efficiency_of_an_ideal_solar_cell_0.5_μm_thick_by_direct_absorption_percent": 0.0}, "ground_state": {"method": "r²SCAN", "program": "dft", "energy_above_hull_meV_per_atom": 0, "magnetic_order": "none"}, "notes_on_the_results": {"notes": ["Every transition is moved up by 1.31 eV, which makes the least direct gap 4.35 eV, as in HSE06. That is also its band gap.", "The transition across r²SCAN's least direct gap, at the zone-boundary point k = (1, 0, 0), is forbidden or nearly so: its Kane energy 2|p|²/m is under 0.01 eV. No transition at that point up to 3.0 eV higher has a mean Kane energy of 1 eV.", "Some polarisation reaches 1 per μm at 4.39 eV, and at 4.82 eV all of them do, a spread of 0.43 eV. The first polarisation lies along b and the last at 20° from a, 90° apart.", "Up to 11 eV, the mean ε₂, smoothed, has peaks of 4.2 at 5.4 eV, 1.9 at 7.1 eV, 1.7 at 8.0 eV and 2.1 at 9.7 eV."]}, "run_times": {"this_property": ["HSE06 single point with band energies (12 atoms, 36 k-points, bands at 6 k-points): 9 s on 16 vCPUs (AMD EPYC).", "r²SCAN single point with independent-particle optics, 2 runs (12 atoms, 108 k-points): 12 s (1 k-point for the optics, 29 empty bands) and 2.1 min (45 empty bands) on 4 vCPUs (AMD EPYC).", "Together these used 12 vCPU-minutes."]}}